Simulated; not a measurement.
{"formula": "K3CdCr2Cl9", "space_group": "P-3m1", "property": "relaxed structure and formation energy", "method": {"name": "r²SCAN+U+rVV10 (U = 1 eV on Cr)", "program": "dft", "known_error": "On oxides and halides with a U in our tests, it missed measured formation enthalpies by 0.03 eV per atom and volumes by 2% on average. Its competing phases and elements may have used any of our builds. Put on one zero, their energies agreed within 0.13 meV per atom in nine of ten, but about one magnetic run in fifty ended in another state."}, "notes": ["A learned potential took the relaxation's first steps, and DFT finished it. No distortion of lower symmetry was looked for, except any that an order of spins or orbitals brings, so the crystal may be unstable against one.", "The hull is built from a list of measured and predicted phases of these elements, in the same method. Most of those were relaxed by a learned potential and then loosely by DFT, which in a few left the potential's cell as it was.", "The energies of the metals with a U, and of O₂, F₂ and Cl₂, each have a shift that is fitted to measured formation enthalpies.", "The states at the Fermi level are averaged over about 0.1 eV.", "A label such as K1 counts that element's sites, in the structure's order.", "The formation energy is relative to bcc K, hcp Cd, Cr's fitted energy and Cl₂'s fitted energy.", "Our list of phases has no other structure of this formula, so none was compared.", "r²SCAN+U+rVV10 can choose the wrong magnetic order, or give one to a crystal that really has none."], "caution": "Some of these results are doubtful; see the notes after them.", "values": {"formation_energy_eV_per_atom": -1.693, "energy_above_hull_meV_per_atom": 54, "band_gap_eV": 0.0, "states_at_fermi_level_per_eV_per_atom": 0.09, "unenhanced_sommerfeld_coefficient_mJ_per_K2_per_mol_of_atoms": 0.2, "density_g_per_cm3": 2.89, "volume_Å3_per_atom": 24.97, "magnetic_order": "ferromagnetic", "kind_of_order_is_decided_in_this_method": true, "net_moment_μB_per_formula_unit": 8.0, "dimensions_of_bonding": 3, "is_polar": false, "nearest_neighbours_Å": {"Cr–Cl": 2.46, "Cd–Cl": 2.58, "K–Cl": 3.51}, "neighbours": {"K1": "12 Cl (6 at 3.51 and 6 at 3.53 Å) [KCl₁₂ cuboctahedron]", "K2": "12 Cl (6 at 3.53, 3 at 3.54 and 3 at 3.56 Å) [KCl₁₂ cuboctahedron]", "Cd": "6 Cl at 2.58 Å [CdCl₆ octahedron]", "Cr": "6 Cl at 2.46 Å [CrCl₆ octahedron]", "Cl1": "2 Cr at 2.46 Å (180° apart) and 4 K (2 at 3.53 and 2 at 3.54 Å)", "Cl2": "1 Cr at 2.46 Å, 1 Cd at 2.58 Å (Cr–Cl–Cd 180°) and 4 K (1 at 3.51, 2 at 3.53 and 1 at 3.56 Å)"}, "lowest_mixture_of_other_formulas": [{"formula": "KCrCl3", "space_group": "P2_1/c", "share_of_atoms": 0.667, "formation_energy_eV_per_atom": -1.746, "structure_is_from": "our own calculations"}, {"formula": "KCdCl3", "space_group": "Pnma", "share_of_atoms": 0.333, "formation_energy_eV_per_atom": -1.751, "structure_is_from": "the Materials Project"}], "energy_above_that_mixture_meV_per_atom": 54}, "structure": {"cell": {"a": 7.065, "c": 8.664}, "sites": [["K", "1a", 0, 0, 0], ["K", "2d", "1/3", "2/3", 0.3343], ["Cd", "1b", 0, 0, 0.5], ["Cr", "2d", "1/3", "2/3", 0.8416], ["Cl", "3e", 0.5, 0, 0], ["Cl", "6i", 0.1707, 0.8293, 0.6747]], "relaxed_in": "r²SCAN+U+rVV10 (U = 1 eV on Cr)", "before_relaxation": {"source": "a calculated one from the Alexandria database", "space_group": "P-3m1", "cell": {"a": 7.157, "c": 8.789}, "sites": [["K", "1a", 0, 0, 0], ["K", "2d", "1/3", "2/3", 0.3328], ["Cd", "1b", 0, 0, 0.5], ["Cr", "2d", "1/3", "2/3", 0.8421], ["Cl", "3e", 0.5, 0, 0], ["Cl", "6i", 0.1718, 0.8282, 0.6771]]}}, "notes_on_the_results": {"notes": ["Through its 6 Cl, Cd shares corners with 6 Cr. Through its 6 Cl, Cr shares corners with 3 Cd and 3 Cr (Cr–Cl–Cr 180°). That count leaves out K.", "The Cr ions lie on a symmetry axis and, by a rough count from the net moment, may have their d level partly filled, and no run started from a Jahn–Teller distortion that alternates from ion to ion. So r²SCAN+U+rVV10 could have missed a gap that needs such a distortion, or an order of the orbitals or charges.", "Occupations of the d shells' natural orbitals, out of 1 for each spin, with U = 1 eV on Cr: Cr, majority 0.99 × 3, 0.64 × 2 and minority 0.12 × 2, 0.05 × 3.", "The electrons with a U may settle in several states, and this is the lowest that a search found in this cell.", "Its Fermi level lies about 0.9 eV above a gap of about 0.8 eV, with 2 electrons between them for every 15 atoms, and about 1.1 eV below a gap of about 0.4 eV, with 2 holes between them for every 15 atoms.", "The crystal comes out as a metal with its U, which suits insulators: a U favours moments, and an order of charges or orbitals that would open a gap can be missed."]}, "run_times": {"relaxation_and_ground_state": ["The learned potential PET-OMat, first guess at the structure, which DFT may not use (15 atoms): 8 s on 4 vCPUs (AMD EPYC).", "r²SCAN+U+rVV10 single point, 12 runs (15 atoms, spin-polarised): from 8 s to 55 s (both of those: 36 k-points) on 4 vCPUs, summing to 7.0 min.", "r²SCAN+U+rVV10 single point, 10 runs (spin-polarised): from 11 s (15 atoms, 192 k-points, light settings) to 2.3 min (60 atoms, 80 k-points) on 16 vCPUs (Intel Xeon), summing to 7.9 min.", "r²SCAN+U+rVV10 search for the lowest filling of the orbitals, 2 runs (15 atoms, 9 k-points, spin-polarised, light settings): 19 s to 2.1 min each on 4 vCPUs (Intel Xeon).", "r²SCAN+U+rVV10 relaxation, 4 runs (spin-polarised): from 25 s (15 atoms, 288 k-points, 2 steps) to 4.7 min (60 atoms, 36 k-points, 8 steps) on 16 vCPUs (Intel Xeon), summing to 6.8 min.", "r²SCAN+U+rVV10 single point, 2 runs (spin-polarised, light settings): 22 s (15 atoms, 100 k-points) and 63 s (30 atoms, 50 k-points) on 16 vCPUs (Intel Xeon).", "r²SCAN+U+rVV10 single point with band energies, 2 runs (15 atoms, 288 k-points, spin-polarised): 28 s (bands at 17 k-points) and 45 s (bands at 104 k-points) on 16 vCPUs (Intel Xeon).", "Together these used 5.3 vCPU-hours."]}}